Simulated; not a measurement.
{"formula": "Ti3Rh2Cu", "space_group": "P4/mmm", "property": "orbital make-up of the electronic states", "method": {"name": "r²SCAN, with Löwdin's projections of the states", "program": "our DFT code", "known_error": "In our tests on 61 crystals, our DFT code and VASP agreed within 0.05 eV on a centre and 1 point on a share nine times in ten, but another choice of orbitals often changes a share by 10 to 60% of itself, and typically moves a centre by 0.1 eV, or by 0.3 for an early metal's d and 0.7 for a metal's p."}, "notes": ["Our DFT code projects the states on free atoms' orbitals, made orthogonal by Löwdin's method, and our own script averages over energy, so counts and shares are approximate.", "A shell's centre is the mean energy of the middle 80% of its filled states, over all its element's atoms, and its marks are the means around their 10% and 90% points. Its count includes its share of the bonds, so a formally empty shell has one too.", "Energies are from the Fermi level, and states are counted down to −12 eV, or −17 for Ti 3d. A shell may have gaps between its marks, so its centre is a mean and needn't be a level. Weight in a distant band can pull a mark far out, and the centre too.", "Densities of states are of both spins, and are converged to about 5%, except beside narrow peaks and in dips. Those at the Fermi level are averaged over about 0.1 eV, so beside a steep edge they take in its tail.", "The rest of the states lies in shells that aren't named, such as most elements' outer s, or in no orbital, as between the atoms. Most metals' empty p shells aren't projected on, so their neighbours' counts and shares take in part of that weight."], "caution": "The crystal's structure or ground state is in some doubt; see the notes after the results.", "values": {"filled_shells": {"Ti 3d": {"electrons_per_atom": 2.8, "centre_eV": -2.42, "lower_mark_eV": -4.8, "upper_mark_eV": -0.3}, "Rh 4d": {"electrons_per_atom": 8.3, "centre_eV": -3.65, "lower_mark_eV": -5.0, "upper_mark_eV": -2.1}, "Cu 3d": {"electrons_per_atom": 9.6, "centre_eV": -3.56, "lower_mark_eV": -4.3, "upper_mark_eV": -2.5}}, "states_at_the_fermi_level_per_eV_per_atom": 0.76, "mean_states_per_eV_per_atom_in_ranges_from_the_fermi_level": {"−1.5 to 0 eV": 0.61, "−0.3 to 0 eV": 0.65, "0 to 0.3 eV": 1.12, "0 to 1.5 eV": 1.51}, "shares_at_the_fermi_level_percent": {"Ti 3d": 60, "Rh 4d": 27, "Cu 3d": 2, "the rest": 11}, "states_at_the_fermi_level_per_eV_per_atom_of_its_element": {"Ti 3d": 0.91, "Rh 4d": 0.61, "Cu 3d": 0.087}}, "structure": {"cell": {"a": 3.02, "c": 9.6}, "sites": [["Ti", "1a", 0, 0, 0], ["Ti", "2g", 0, 0, 0.3366], ["Rh", "2h", 0.5, 0.5, 0.1641], ["Cu", "1d", 0.5, 0.5, 0.5]], "relaxed_in": "r²SCAN", "starting_structure": "a calculated one from the Alexandria database"}, "ground_state": {"method": "r²SCAN", "program": "our DFT code", "energy_above_hull_meV_per_atom": 51, "magnetic_order": "antiferromagnetic"}, "notes_on_the_results": {"notes": ["Within 1.5 eV of the Fermi level the density of states, per eV and atom and averaged over about 0.1 eV, is highest (1.80) at +0.55 eV. Within 1.5 eV of the Fermi level it is lowest (0.43) at −1.20 eV.", "The remaining notes are on the crystal's structure and ground state.", "DFT often gives a metal weak moments that the real one lacks, so this one's may not be real."]}, "run_times": {"this_property": ["Our DFT code, r²SCAN single point with density of states (12 atoms, 432 k-points, 1,936-point k-mesh for the density of states, spin-polarised): 33 s on 16 vCPUs (AMD EPYC)."]}}